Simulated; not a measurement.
{"formula": "NpCoGe2", "space_group": "Cmcm", "property": "plasma frequency and Fermi velocity", "method": {"name": "r²SCAN", "program": "The DFT code and BoltzTraP2 26.3.1", "known_error": "In our tests on 28 metals, its plasma frequencies missed the measured ones by 13% in the median and were mostly too high, most of all in the magnets Fe and FeSn, at 1.7 and 2.6 times the measured."}, "notes": ["BoltzTraP2 interpolated the bands from 1510 irreducible k-points. The sums over the Fermi surface are at 300 K, without spin–orbit coupling. The plasma frequency is Drude's, unscreened. All electrons are taken to have one mean free path λ, which isn't calculated. Correlations that make electrons heavier are left out.", "In reality an actinide's 5f bands are much changed by spin–orbit coupling and by correlation, which are left out, so these figures are only a rough guide wherever those bands reach the Fermi level.", "These are the figures of the magnetic order that is given, and can change much with that order.", "The remaining notes are on the crystal's structure and ground state.", "A partly filled 5f shell has several states in r²SCAN, and a calculation can end in one that is up to 0.1 eV per atom above the lowest, with another gap and another ranking of the magnetic orders. In our tests, r²SCAN's volumes for metals with moments on uranium, plutonium or americium ran from 6% too small to 15% too large.", "The ground state's moments on neptunium are the spins alone, without the orbital moments that spin–orbit coupling brings. The real moments on neptunium, and their order, may be quite different, and in many such metals they vanish.", "DFT can miss strong correlation in the 5f bands of neptunium, so the real states at the Fermi level may be quite different.", "r²SCAN can give a metal moments that are too large, or that the real one lacks, and can choose the wrong order."], "caution": "The crystal's structure or ground state is in some doubt; see the notes after the results.", "structure": {"cell": {"a": 4.099, "b": 16.67, "c": 4.169}, "sites": [["Np", "4c", 0, 0.1091, 0.25], ["Co", "4c", 0, 0.3202, 0.25], ["Ge", "4c", 0, 0.4565, 0.25], ["Ge", "4c", 0, 0.7491, 0.25]], "relaxed_in": "r²SCAN", "starting_structure": "a calculated one from the Open Quantum Materials Database"}, "values": {"plasma_frequency_eV": 3.0, "rms_fermi_velocity_1e5_m_per_s": 3.26, "resistivity_times_mean_free_path_1e-16_ohm_m2": 19.1, "lowest_plasma_frequency_eV": 1.89, "highest_plasma_frequency_eV": 4.03, "resistivity_times_mean_free_path_along_best_axis_1e-16_ohm_m2": 11.1, "resistivity_times_mean_free_path_along_worst_axis_1e-16_ohm_m2": 44.4}, "ground_state": {"method": "r²SCAN", "program": "dft", "energy_above_hull_meV_per_atom": 0, "magnetic_order": "antiferromagnetic", "kind_of_order_is_decided_in_this_method": false}, "notes_on_the_results": {"notes": ["The plasma frequency is 4.03 eV along c, 2.67 along a and 1.89 along b, with a root mean square of 3.00. On their own k-mesh, these sums have 0.58 states per eV and atom at the Fermi level.", "The resistivity times λ is 11.1 × 10⁻¹⁶ Ω m² along c, 22.5 along a and 44.4 along b, with a harmonic mean of 19.1.", "The remaining notes are on the crystal's structure and ground state.", "Relaxing the crystal in its magnetic order failed or led to another order, so its structure is not its own minimum.", "Its orders lie further apart than couplings of spins could put them, mostly by their fillings of the 5f orbitals, so the order is in doubt."]}, "run_times": {"this_property": ["r²SCAN single point with band energies, 11 runs (16 atoms, 300 k-points, spin-polarised): from 70 s to 4.0 min (both of those: bands at 320 k-points) on 16 vCPUs, summing to 28 min.", "BoltzTraP2, band interpolation and Boltzmann transport, 4 runs (16 atoms): from 4 s (20 bands, 84 irreducible k-points) to 14 s (20 bands, 1,510 irreducible k-points) on 4 vCPUs (AMD EPYC), summing to 29 s.", "Together these used 7.6 vCPU-hours."]}}